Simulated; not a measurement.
{"formula": "K2Mg(NH2)4", "space_group": "P2_1/c", "property": "Seebeck coefficient against doping and temperature", "of": {"carriers": "electrons"}, "method": {"name": "Boltzmann equation at a constant relaxation time, on r²SCAN's bands with spin–orbit coupling", "program": "The DFT code and BoltzTraP2 26.3.1", "known_error": "In our only tests with gaps over 1 eV in r²SCAN, on three oxides and TiCoSb, whose gaps reach 2.2 eV, it fell short of all 14 measured coefficients, typically by a third. Our checks add no k-points between the lines that a note describes, so a value can occasionally be off by several times what they show, above all where many bands cross near an edge, as in a supercell."}, "notes": ["Each mass is that of one parabolic band with as many electrons and the same conductivity or Seebeck coefficient.", "The values without an axis are for grains of all orientations side by side. In so low a symmetry the axes are the conductivity's principal ones, which are found anew at each doping and temperature.", "While one sign of carrier conducts, the coefficient depends on how the relaxation time changes with energy, and not on its length. The second set of values has scattering in proportion to the density of states, which in doped crystals missed measurements by more, nearly always falling short, and sometimes had the wrong sign.", "The highest power factor is sought among the dopings of 10¹⁷ to 10²¹ per cm³ that give the coefficient the carriers' own sign, and leave the Fermi level within 0.5 eV of the gap.", "Doping only moves the Fermi level in the static crystal's bands, which is crude at 10²¹ per cm³. Phonon drag and polarons are left out, and whether the crystal can be so doped or so heated isn't calculated.", "The remaining notes are on the crystal's structure and ground state.", "The gap in r²SCAN is typically 20 to 30% too narrow, by our tests."], "caution": "Some of these results are doubtful; see the notes after them.", "values": {"net_doping_per_cm3": [1e+18, 1e+19, 1e+20, 1e+21], "seebeck_coefficient_microvolt_per_K": {"300 K": [-395, -205, -65, null], "600 K": [-485, -290, -118, null], "900 K": [-539, -342, -159, null]}, "seebeck_coefficient_with_scattering_by_density_of_states_microvolt_per_K": {"300 K": [-350, -164, -41, null], "600 K": [-438, -244, -82, null], "900 K": [-489, -293, -115, null]}, "seebeck_coefficient_by_axis_microvolt_per_K": {"best conducting": {"300 K": [-395, -205, -65, null], "600 K": [-485, -290, -118, null], "900 K": [-537, -340, -157, null]}, "second": {"300 K": [-395, -205, -65, null], "600 K": [-485, -290, -118, null], "900 K": [-538, -342, -159, null]}, "third": {"300 K": [-396, -206, -65, null], "600 K": [-486, -291, -120, null], "900 K": [-540, -344, -161, null]}}, "conductivity_over_relaxation_time_1e18_per_ohm_m_s": {"300 K": [0.06, 0.59, 5.6, null], "600 K": [0.058, 0.57, 5.5, null], "900 K": [0.056, 0.56, 5.4, null]}, "conductivity_over_relaxation_time_by_axis_1e18_per_ohm_m_s": {"best conducting": {"300 K": [0.063, 0.63, 5.9, null], "600 K": [0.061, 0.61, 5.8, null], "900 K": [0.059, 0.58, 5.6, null]}, "second": {"300 K": [0.061, 0.61, 5.8, null], "600 K": [0.059, 0.59, 5.7, null], "900 K": [0.057, 0.57, 5.5, null]}, "third": {"300 K": [0.054, 0.54, 5.2, null], "600 K": [0.053, 0.53, 5.1, null], "900 K": [0.051, 0.51, 5.0, null]}}, "fermi_level_above_the_conduction_band_bottom_eV": {"300 K": [-0.05, 0.02, 0.16, null], "600 K": [-0.16, -0.04, 0.15, null], "900 K": [-0.29, -0.11, 0.12, null]}, "conductivity_mass_in_electron_masses": {"300 K": [0.47, 0.48, 0.5, null], "600 K": [0.49, 0.49, 0.51, null], "900 K": [0.51, 0.51, 0.52, null]}, "seebeck_mass_in_electron_masses": {"300 K": [0.46, 0.47, 0.48, null], "600 K": [0.47, 0.47, 0.48, null], "900 K": [0.47, 0.47, 0.48, null]}, "highest_power_factor_over_relaxation_time_1e10_W_per_m_K2_s": {"300 K": 2.8, "600 K": 7.8, "900 K": 14}, "doping_at_that_power_factor_per_cm3": {"300 K": 3e+19, "600 K": 8e+19, "900 K": 1e+20}, "seebeck_coefficient_at_that_power_factor_microvolt_per_K": {"300 K": -131, "600 K": -135, "900 K": -140}, "gap_of_these_bands_eV": 3.07}, "structure": {"cell": {"a": 7.34, "b": 6.941, "c": 13.411, "beta": 104.22}, "sites": [["K", "4e", 0.0867, 0.1328, 0.3935], ["K", "4e", 0.4116, 0.6531, 0.1035], ["Mg", "4e", 0.2052, 0.2048, 0.1528], ["N", "4e", 0.0666, 0.7264, 0.4418], ["N", "4e", 0.2704, 0.5385, 0.7422], ["N", "4e", 0.2323, 0.0553, 0.7464], ["N", "4e", 0.3865, 0.2437, 0.0555], ["H", "4e", 0.1029, 0.6082, 0.4877], ["H", "4e", 0.192, 0.657, 0.7476], ["H", "4e", 0.1637, 0.7248, 0.3988], ["H", "4e", 0.134, 0.0196, 0.7853], ["H", "4e", 0.402, 0.5945, 0.7541], ["H", "4e", 0.3841, 0.119, 0.0145], ["H", "4e", 0.3527, 0.005, 0.7943], ["H", "4e", 0.4774, 0.75, 0.4022]], "relaxed_in": "r²SCAN", "starting_structure": "a calculated one from the Materials Project"}, "ground_state": {"method": "r²SCAN", "program": "dft", "energy_above_hull_meV_per_atom": 0, "magnetic_order": "none"}, "notes_on_the_results": {"notes": ["The bands have a gap of 3.07 eV, against a gap of 3.07 eV without spin–orbit coupling.", "The sums count the calculated bands' states within 1.2 eV of the band edges, with BoltzTraP2's limit on the Fermi function's argument (fd._FD_XMAX) set to 60. For the second set, our script finds the mean squared velocity at each energy in bins of 0.005 meV, on up to eight randomly shifted k-meshes.", "BoltzTraP2 interpolated the bands from 554 k-points that symmetry leaves distinct, and misses further points near the edges by about 1 meV. The crystal's lattice planes lie up to 13.0 Å apart, so each k-point near a band edge was put on a line of 16 across the zone, at right angles to those planes. As a check, the sums were repeated with lines of half as many, and with a Fourier series that is smoother from one line to the next, each time with other random shifts. That changes the given tables of Seebeck coefficients and conductivities by 1% or less, with a coefficient's size taken as at least 86 μV/K and at most 500.", "A null Seebeck coefficient at one doping is where the Fermi level would lie over 0.5 eV beyond the gap, which wasn't calculated."]}, "run_times": {"this_property": ["r²SCAN+SOC single point with band energies, 3 runs (60 atoms, 18 k-points): from 54 s (bands at 22 k-points) to 2.7 min (bands at 78 k-points) on 16 vCPUs (Intel Xeon), summing to 4.7 min.", "r²SCAN+SOC single point with band energies, 3 runs (60 atoms, 18 k-points, bands at 147 k-points): 5.6 to 6.9 min each on 16 vCPUs (Intel Xeon), summing to 18 min.", "BoltzTraP2, band interpolation and Boltzmann transport, 3 runs (60 atoms, 18 bands): from 11 s (280 irreducible k-points) to 15 s (554 irreducible k-points) on 4 vCPUs (Intel Xeon), summing to 41 s.", "Together these used 6.1 vCPU-hours."]}}